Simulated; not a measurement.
{"formula": "Cr", "space_group": "Im-3m", "property": "relaxed structure and ground state", "method": {"name": "SCAN", "program": "VASP 6.6.1", "in_general": "The crystal is relaxed with density functional theory in VASP, a plane-wave PAW code, using SCAN, a meta-GGA functional, with spin. DFT starts from a learned potential's guess (PET-MAD or PET-OMat) where that lies near the starting structure, and from the starting structure too where the guess goes far. A few collinear magnetic orders are tried wherever a moment survives, and the relaxation keeps the starting symmetry unless such an order lowers it. All this is at 0 K, for perfectly ordered crystals, without zero-point energy, spin–orbit coupling, a Hubbard U or long-range dispersion forces. VASP gives the energies, forces and stresses, and our own optimiser moves the atoms and the cell, with the stress corrected for the finite cutoff."}, "structure": {"cell": {"a": 2.925}, "sites": [["Cr", "2a", 0, 0, 0]], "relaxed_in": "SCAN", "starting_structure": "a measured one from the Crystallography Open Database", "before_relaxation": {"space_group": "Im-3m", "cell": {"a": 2.884}, "sites": [["Cr", "2a", 0, 0, 0]]}}, "values": {"volume_Å3_per_atom": 12.52, "density_g_per_cm3": 6.9, "formation_energy_eV_per_atom": 0.002, "band_gap_eV": 0.0, "magnetic_order": "antiferromagnetic", "net_spin_moment_μB_per_formula_unit": 0.0, "largest_atomic_spin_moment_μB": 2.3}, "measured": ["Measured at an unlisted temperature: a = 2.884 Å (National Bureau of Standards (U.S.), Circular 539, 5, 1955; COD 5000220). The relaxed volume is 4.3% larger."], "notes_on_the_results": {"notes": ["Relaxed Cr: space group Im-3m, 1 atom in the primitive cell, 12.52 Å³ per atom, 6.90 g/cm³", "Neighbours: Cr has 14 Cr (8 at 2.53 and 6 at 2.93 Å).", "Formation energy: 0.002 eV per atom, from antiferromagnetic bcc Cr (space group Im-3m).", "Magnetism: antiferromagnetic, with no net moment. Spins are opposed in all of the Cr–Cr pairs at 2.53 Å and in none at 2.93 Å. The spins form alternating (100) layers, 1.5 Å apart. The moments within atomic spheres, whose radii are about 0.4 of each atom's shortest bond and so grow with it, are Cr ±2.30 μB.", "This is the lowest state found from 13 collinear starts. On one structure close to the final one, rougher runs with fewer k-points give the states these energies in meV per Cr, by the share of Cr–Cr pairs that are opposed: this order (all at 2.53 Å), −334; no moments, 0. With each relaxed and with the full k-points, this state lies 230 meV per Cr below the state without moments.", "Band gap (SCAN): none, so it is a metal. Its electrons could fill whole bands, but these overlap the next by at least 0.90 eV. The density of states at the Fermi level, averaged over about 0.1 eV, is 0.16 per eV per atom."]}, "run_times": {"this_calculation": ["VASP, SCAN single point, 17 runs (light settings): from 18 s (1 atom, 16×16×16 k-mesh) to 8.5 min (4 atoms, 1,024 k-points, spin-polarised) on 4 vCPUs, summing to 28 min.", "The learned potential PET-OMat, finite-difference Hessian to precondition DFT's relaxation, 5 runs: from 8 s (1 atom) to 12 s (2 atoms) on 4 vCPUs (AMD EPYC), summing to 48 s.", "VASP, SCAN relaxation, 4 runs: from 77 s (1 atom, 16×16×16 k-mesh, 3 steps) to 4.3 min (2 atoms, 2,048 k-points, spin-polarised, 4 steps) on 4 vCPUs, summing to 9.9 min.", "VASP, SCAN relaxation (2 atoms, 4,394 k-points, spin-polarised, 3 steps): 2.5 min on 16 vCPUs (AMD EPYC).", "VASP, SCAN single point with band energies (2 atoms, 4,394 k-points, bands at 176 k-points, spin-polarised): 5.1 min on 4 vCPUs (AMD EPYC).", "Together these used 3.6 vCPU-hours."]}}